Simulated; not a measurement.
{"formula": "Sc4ZnSnN2", "space_group": "P-6m2", "property": "orbital make-up of the electronic states", "method": {"name": "r²SCAN, with Löwdin's projections of the states", "program": "our DFT code", "known_error": "In our tests on 61 crystals, our DFT code and VASP agreed within 0.05 eV on a centre and 1 point on a share nine times in ten, but another choice of orbitals often changes a share by 10 to 60% of itself, and typically moves a centre by 0.1 eV, or by 0.3 for an early metal's d and 0.7 for a metal's p."}, "notes": ["Our DFT code projects the states on free atoms' orbitals, made orthogonal by Löwdin's method, and our own script averages over energy, so counts and shares are approximate.", "A shell's centre is the mean energy of the middle 80% of its filled states, over all its element's atoms, and its marks are the means around their 10% and 90% points. Its count includes its share of the bonds, so a formally empty shell has one too.", "What a shell has below the lowest energy that is counted, as in the 2s bands of N, O and F, is left out, so its count can be short.", "In our tests against measurement (in arXiv:1505.05245 and arXiv:2007.11150), r²SCAN put the d states of Zn and Cd 1.6 to 3.2 eV too high.", "Energies are from the Fermi level, and states are counted down to −12 eV, or −17 for Zn 3d and Sn 5s. A shell may have gaps between its marks, so its centre is a mean and needn't be a level. Weight in a distant band can pull a mark far out, and the centre too.", "Densities of states are of both spins, and are converged to about 5%, except beside narrow peaks and in dips. Those at the Fermi level are averaged over about 0.1 eV, so beside a steep edge they take in its tail.", "The rest of the states lies in shells that aren't named, such as most elements' outer s, or in no orbital, as between the atoms. Most metals' empty p shells aren't projected on, so their neighbours' counts and shares take in part of that weight.", "The d shell of Sc is wide enough to take in part of the neighbours' states, so its weight in the filled states and at the Fermi level can be too high.", "These states are calculated without spin–orbit coupling, which would split Sn 5p."], "structure": {"cell": {"a": 3.261, "c": 14.204}, "sites": [["Sc", "2g", 0, 0, 0.328], ["Sc", "2h", "1/3", "2/3", 0.1574], ["Zn", "1a", 0, 0, 0], ["Sn", "1d", "1/3", "2/3", 0.5], ["N", "2i", "2/3", "1/3", 0.2475]], "relaxed_in": "r²SCAN", "starting_structure": "a calculated one from the Open Quantum Materials Database"}, "values": {"filled_shells": {"Sc 3d": {"electrons_per_atom": 1.7, "centre_eV": -2.46, "lower_mark_eV": -5.2, "upper_mark_eV": -0.3}, "Zn 3d": {"electrons_per_atom": 10.0, "centre_eV": -7.0, "lower_mark_eV": -7.1, "upper_mark_eV": -6.9}, "Sn 5s": {"electrons_per_atom": 1.5, "centre_eV": -7.49, "lower_mark_eV": -10.2, "upper_mark_eV": -3.2}, "Sn 5p": {"electrons_per_atom": 2.9, "centre_eV": -3.0, "lower_mark_eV": -7.3, "upper_mark_eV": -1.2}, "N 2p": {"electrons_per_atom": 4.2, "centre_eV": -4.21, "lower_mark_eV": -5.2, "upper_mark_eV": -3.5}}, "states_at_the_fermi_level_per_eV_per_atom": 0.58, "mean_states_per_eV_per_atom_in_ranges_from_the_fermi_level": {"−1.5 to 0 eV": 0.39, "−0.3 to 0 eV": 0.44, "0 to 0.3 eV": 0.55, "0 to 1.5 eV": 0.46}, "shares_at_the_fermi_level_percent": {"Sc 3d": 76, "Sn 5p": 5, "N 2p": 2, "the rest": 16}, "states_at_the_fermi_level_per_eV_per_atom_of_its_element": {"Sc 3d": 0.88, "Zn 3d": 0.015, "Sn 5s": 0.023, "Sn 5p": 0.21, "N 2p": 0.055}}, "ground_state": {"method": "r²SCAN", "program": "our DFT code", "energy_above_hull_meV_per_atom": 137, "magnetic_order": "none"}, "notes_on_the_results": {"notes": ["Within 1.5 eV of the Fermi level the density of states, per eV and atom and averaged over about 0.1 eV, is highest (0.70) at −0.70 eV. It stays above half of that from −0.93 to +0.58 eV. Within 1.5 eV of the Fermi level it is lowest (0.094) at the lower end of that range."]}, "run_times": {"this_property": ["Our DFT code, r²SCAN single point with density of states (8 atoms, 507 k-points, 2,645-point k-mesh for the density of states, spin-polarised): 51 s on 16 vCPUs (Intel Xeon)."]}}